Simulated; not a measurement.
{"formula": "Ta2C", "space_group": "P-3m1", "property": "orbital make-up of the electronic states", "method": {"name": "r²SCAN, with Löwdin's projections of the states", "program": "our DFT code", "known_error": "In our tests on 61 crystals, our DFT code and VASP agreed within 0.05 eV on a centre and 1 point on a share nine times in ten, but another choice of orbitals often changes a share by 10 to 60% of itself, and typically moves a centre by 0.1 eV, or by 0.3 for an early metal's d and 0.7 for a metal's p."}, "notes": ["Our DFT code projects the states on free atoms' orbitals, made orthogonal by Löwdin's method, and our own script averages over energy, so counts and shares are approximate.", "A shell's centre is the mean energy of the middle 80% of its filled states, over all its element's atoms, and its marks are the means around their 10% and 90% points. Its count includes its share of the bonds, so a formally empty shell has one too.", "Energies are from the Fermi level, and states are counted down to −17 eV. A shell may have gaps between its marks, so its centre is a mean and needn't be a level. Weight in a distant band can pull a mark far out, and the centre too.", "Densities of states are of both spins, and are converged to about 5%, except beside narrow peaks and in dips. Those at the Fermi level are averaged over about 0.1 eV, so beside a steep edge they take in its tail.", "The rest of the states lies in shells that aren't named, such as most elements' outer s, or in no orbital, as between the atoms. Most metals' empty p shells aren't projected on, so their neighbours' counts and shares take in part of that weight.", "These states are calculated without spin–orbit coupling, which would split Ta 5d."], "caution": "The crystal's structure or ground state is in some doubt; see the notes after the results.", "structure": {"cell": {"a": 3.11, "c": 4.943}, "sites": [["Ta", "2d", "1/3", "2/3", 0.2534], ["C", "1a", 0, 0, 0]], "relaxed_in": "r²SCAN", "starting_structure": "a measured one from the Crystallography Open Database"}, "values": {"filled_shells": {"Ta 5d": {"electrons_per_atom": 3.8, "centre_eV": -3.15, "lower_mark_eV": -7.9, "upper_mark_eV": -0.9}, "C 2p": {"electrons_per_atom": 3.3, "centre_eV": -4.96, "lower_mark_eV": -6.8, "upper_mark_eV": -2.7}}, "states_at_the_fermi_level_per_eV_per_atom": 0.21, "mean_states_per_eV_per_atom_in_ranges_from_the_fermi_level": {"−1.5 to 0 eV": 0.45, "−0.3 to 0 eV": 0.16, "0 to 0.3 eV": 0.27, "0 to 1.5 eV": 0.36}, "shares_at_the_fermi_level_percent": {"Ta 5d": 92, "C 2p": 5, "the rest": 3}, "states_at_the_fermi_level_per_eV_per_atom_of_its_element": {"Ta 5d": 0.29, "C 2p": 0.031}}, "ground_state": {"method": "r²SCAN", "program": "our DFT code", "energy_above_hull_meV_per_atom": 0, "magnetic_order": "none"}, "notes_on_the_results": {"notes": ["Within 1.5 eV of the Fermi level the density of states, per eV and atom and averaged over about 0.1 eV, is highest (0.91) at −0.95 eV. It stays above half of that from −1.43 to −0.63 eV. Within 1.5 eV of the Fermi level it is lowest (0.14) at −0.25 eV.", "The remaining notes are on the crystal's structure and ground state.", "Learned potentials relaxed some other structures of this formula and put them higher, and DFT didn't calculate them, so one may still be lower."]}, "run_times": {"this_property": ["Our DFT code, r²SCAN single point with density of states (3 atoms, 1,183 k-points, 7,488-point k-mesh for the density of states): 14 s on 4 vCPUs (Intel Xeon)."]}}